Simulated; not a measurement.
{"formula": "Na4HgP2", "space_group": "R-3m", "property": "point defect", "of": {"defect": "C on P's site"}, "method": {"name": "HSE06 supercell at one k-point, with the atoms held where r²SCAN+rVV10 left them after a search in PBEsol, and corrected for its size, with a higher spin's energy counted from its closed shell's by a second code", "program": "VASP 6.6.1, with our DFT code for the band gap and the permittivities, our DFT code for the step to the valence-band top, our DFT code for the energy of a higher spin against its closed shell, and pydefect 0.10.1 for the correction", "known_error": "Only two deep acceptors' levels were checked, which were 0.06 and 0.13 eV deeper than measured; it binds localised holes less deeply than our study in r²SCAN, by up to 2 eV in the widest gaps. Any check of this hybrid's levels against measurement, here or in the notes, used r²SCAN's step from the supercell's highest filled level to the valence-band top. None was repeated with the hybrid's own step, which is used here. That step is calculated in our DFT code, and is taken to be the same in VASP. None of those checks against measurement had a state whose energy was counted from its closed shell's by a second code, as one is here."}, "notes": ["Charges from +1 to −1 were calculated, in a supercell of 56 atoms whose images lie 9.9 Å apart. There, at one mean-value k-point, away from Γ, VASP relaxed ten defect structures with PBEsol, and then, with r²SCAN+rVV10, the best at each charge that the defect held. A relaxation stops, often at its first step in the second functional, once it is predicted to gain under 4 meV more in the first or 8 meV in the second, and that gain is counted. One that runs out of steps may have up to 50 meV left. The size correction (after Kumagai and Oba) uses a static permittivity of 6.9 to 11.9 by axis.", "The remaining notes are on the crystal's structure and ground state.", "Without spin–orbit coupling, a narrow gap in r²SCAN+rVV10 of a compound of Sb, Te, Hg or Tl can be too wide as well as too narrow."], "structure": {"cell": {"a": 4.949, "c": 25.442}, "sites": [["Na", "6c", 0, 0, 0.2066], ["Na", "6c", 0, 0, 0.4019], ["Hg", "3a", 0, 0, 0], ["P", "6c", 0, 0, 0.0937]], "relaxed_in": "r²SCAN+rVV10", "starting_structure": "a measured one from the Crystallography Open Database"}, "values": {"host_band_gap_eV": 1.58, "stable_charges": [1, 0, -1], "transition_levels": [{"charges": "+1/0", "above_valence_band_eV": 0.41, "below_conduction_band_eV": 1.17}, {"charges": "0/-1", "above_valence_band_eV": 1.09, "below_conduction_band_eV": 0.49}]}, "ground_state": {"method": "r²SCAN+rVV10", "program": "our DFT code", "energy_above_hull_meV_per_atom": 0, "magnetic_order": "none"}, "notes_on_the_results": {"notes": ["VASP then ran HSE06 on four of the defect's structures and on the perfect cell, with the atoms held. Those are the states that were stable in r²SCAN or might become so, and the hybrid hasn't tested any other charge. The valence-band top is the perfect cell's highest level, moved by HSE06's own step from its k-point to the true top, and the gap of 1.6 eV is HSE06's by our DFT code. These values leave out spin–orbit coupling, which narrows the ground state's gap by 0.06 eV. The step from the perfect cell's highest filled level to the valence-band top is 0.16 eV, by two HSE06 runs in our DFT code on r²SCAN+rVV10's structures: the perfect supercell at its one k-point, and the crystal's own cell on a k-mesh. Having only one k-point shifts that level, usually downwards through the exact exchange, and counting the step from it cancels that error.", "As the Fermi level rises through the gap, the defect's charge goes from +1 to 0, then −1. (+1/0) lies 0.41 eV above the valence-band top and 1.17 eV below the conduction-band bottom. (0/−1) lies 1.09 eV above the valence-band top and 0.49 eV below the conduction-band bottom.", "Counting from the valence-band top, the study from r²SCAN+rVV10's energies, in the same gap, has (+1/0) unsettled at 0.31 eV; (0/−1) at 1.14 eV. That study's energy at a charge of 0 isn't plain r²SCAN's, whose self-interaction tends to spread a carrier. The trapped hole's energy is taken from its orbital, as calculated in the same structure without that carrier.", "At a charge of −1, it has 1 Hg at 2.07 Å and 7 Na at 2.54 to 2.81 Å, where P had 1 Hg at 2.38 Å and 7 Na at 2.87 to 2.98 Å. At a charge of 0, with one unpaired electron and 75% of the atoms' spin on one C, it has 1 Hg at 2.11 Å and 7 Na at 2.64 to 2.89 Å, where P had 1 Hg at 2.38 Å and 7 Na at 2.87 to 2.98 Å. At a charge of +1, with two unpaired electrons and 47% of the atoms' spin on one C, it has 1 P at 1.72 Å and 3 Na at 2.48 to 2.63 Å, where P had 1 Hg at 2.38 Å and 7 Na at 2.87 to 2.98 Å (of which 4 Na are now 4.30 to 6.04 Å away and 1 Hg is now 4.95 Å away), and lies 3.4 Å off the site, and one Na atom has moved 0.9 Å off its site.", "Where a closed shell's last filled and first empty orbitals lay close in energy and were at least partly localised, our DFT code relaxed it in r²SCAN+rVV10 both without spin and as a triplet. For the charge of +1, where they lay 0.66 eV apart, the triplet was then relaxed in VASP too, and there it lies 0.02 eV lower than the closed shell, and so takes its place. So the spin at +1 is unsure in r²SCAN+rVV10. Our DFT code then ran HSE06 on both spins, each held at its own structure in r²SCAN+rVV10. The higher spin's energy is VASP's for the closed shell plus our DFT code's difference, and its atoms' spins are our DFT code's, by Hirshfeld's partition. In HSE06 the triplet at +1 is 0.04 eV lower than the closed shell, and takes its place. That is too near for HSE06 to settle the spin. No state with opposed spins and no net moment was sought.", "With self-interaction taken out, the study in r²SCAN traps a hole 1.14 eV from the valence-band top, at a charge of 0. Methods can differ by half an eV or more on such a carrier, even on one structure.", "Each charge's spin was chosen at a k-point that splits degenerate levels, and in PBEsol unless another came close there or a triplet was run as above, so a higher one may be the true one. At a charge of +1 it has moved so far that it is really an interstitial beside a vacancy. Only the nearest neighbours are listed, so longer bonds may be left out."]}, "run_times": {"this_property": ["Our DFT code, r²SCAN single point, 2 runs (7 atoms): 5 s (50 k-points) and 8 s (256 k-points) on 4 vCPUs (AMD EPYC).", "Our DFT code, r²SCAN single point with band energies, 4 runs (7 atoms, 50 k-points): from 6 s (bands at 19 k-points) to 8 s (bands at 56 k-points) on 4 vCPUs (AMD EPYC), summing to 28 s.", "Our DFT code, HSE06 single point with band energies (7 atoms, 108 k-points, bands at 3 k-points): 36 s on 16 vCPUs (Intel Xeon).", "Our DFT code, r²SCAN single point with band energies (7 atoms, 108 k-points, bands at 4 k-points): 7 s on 4 vCPUs (Intel Xeon).", "Our DFT code, r²SCAN DFPT Γ-point phonons, permittivity and Born charges with their ground state (7 atoms, 108 k-points, further k-points of its own for the field's response): 50 s on 16 vCPUs (Intel Xeon).", "pydefect, finite-size charge corrections, 19 runs: 2 to 4 s each on 4 vCPUs, summing to 51 s.", "Our DFT code, r²SCAN+rVV10 relaxation of a supercell's atoms, to compare its spins, 2 runs (56 atoms, 1 k-point): 56 s (2 steps) and 4.4 min (spin-polarised, 6 steps) on 4 vCPUs (Intel Xeon).", "Our DFT code, HSE06 single point of a supercell, to compare its spins, 2 runs (56 atoms, 1 k-point): 2.1 min and 3.5 min (spin-polarised) on 4 vCPUs (Intel Xeon).", "Our DFT code, HSE06 single point of the perfect supercell for the step to the valence-band top (56 atoms, 1 k-point): 29 s on 16 vCPUs (Intel Xeon).", "Our DFT code, HSE06 single point with band edges for the step to the valence-band top (7 atoms, 108 k-points): 53 s on 16 vCPUs (Intel Xeon).", "Its runs, timed or not, include those on the perfect crystal, and the semilocal search for the defect's structures."]}}